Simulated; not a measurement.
{"formula": "CaNi2P2", "space_group": "P4/nmm", "property": "orbital make-up of the electronic states", "method": {"name": "r²SCAN, with Löwdin's projections of the states", "program": "our DFT code", "known_error": "In our tests on 61 crystals, our DFT code and VASP agreed within 0.05 eV on a centre and 1 point on a share nine times in ten, but another choice of orbitals often changes a share by 10 to 60% of itself, and typically moves a centre by 0.1 eV, or by 0.3 for an early metal's d and 0.7 for a metal's p."}, "notes": ["Our DFT code projects the states on free atoms' orbitals, made orthogonal by Löwdin's method, and our own script averages over energy, so counts and shares are approximate.", "A shell's centre is the mean energy of the middle 80% of its filled states, over all its element's atoms, and its marks are the means around their 10% and 90% points. Its count includes its share of the bonds, so a formally empty shell has one too.", "Energies are from the Fermi level, and states are counted down to −12 eV, or −17 for P 3p. A shell may have gaps between its marks, so its centre is a mean and needn't be a level. Weight in a distant band can pull a mark far out, and the centre too.", "Densities of states are of both spins, and are converged to about 5%, except beside narrow peaks and in dips. Those at the Fermi level are averaged over about 0.1 eV, so beside a steep edge they take in its tail.", "The rest of the states lies in shells that aren't named, such as most elements' outer s, or in no orbital, as between the atoms. Most metals' empty p shells aren't projected on, so their neighbours' counts and shares take in part of that weight.", "The empty d shell of Ca is projected on for the shares, and not for the counts.", "The d shell of Ca is wide enough to take in part of the neighbours' states, so its weight at the Fermi level can be too high."], "caution": "The crystal's structure or ground state is in some doubt; see the notes after the results.", "values": {"filled_shells": {"Ni 3d": {"electrons_per_atom": 8.9, "centre_eV": -2.42, "lower_mark_eV": -4.5, "upper_mark_eV": -0.9}, "P 3p": {"electrons_per_atom": 4.0, "centre_eV": -4.37, "lower_mark_eV": -6.8, "upper_mark_eV": -1.0}}, "states_at_the_fermi_level_per_eV_per_atom": 0.59, "mean_states_per_eV_per_atom_in_ranges_from_the_fermi_level": {"−1.5 to 0 eV": 0.66, "−0.3 to 0 eV": 0.63, "0 to 0.3 eV": 0.42, "0 to 1.5 eV": 0.34}, "shares_at_the_fermi_level_percent": {"Ni 3d": 50, "P 3p": 28, "Ca 3d": 9, "the rest": 13}, "states_at_the_fermi_level_per_eV_per_atom_of_its_element": {"Ca 3d": 0.27, "Ni 3d": 0.74, "P 3p": 0.41}}, "structure": {"origin_choice": 2, "cell": {"a": 3.945, "c": 9.204}, "sites": [["Ca", "2c", 0.25, 0.25, 0.2521], ["Ni", "2a", 0.75, 0.25, 0], ["Ni", "2c", 0.25, 0.25, 0.618], ["P", "2b", 0.75, 0.25, 0.5], ["P", "2c", 0.25, 0.25, 0.8686]], "relaxed_in": "r²SCAN", "starting_structure": "a calculated one from the Alexandria database"}, "ground_state": {"method": "r²SCAN", "program": "our DFT code", "energy_above_hull_meV_per_atom": 53, "magnetic_order": "none"}, "notes_on_the_results": {"notes": ["Within 1.5 eV of the Fermi level the density of states, per eV and atom and averaged over about 0.1 eV, is highest (1.09) at the lower end of that range. Within 1.5 eV of the Fermi level it is lowest (0.21) at the upper end of that range.", "The remaining notes are on the crystal's structure and ground state.", "The crystal lies 53 meV per atom above another structure of this formula, one from the Materials Project in space group I4/mmm."]}, "run_times": {"this_property": ["Our DFT code, r²SCAN single point with density of states, 2 runs (10 atoms, 324 k-points, 2,023-point k-mesh for the density of states): 9 to 12 s each on 16 vCPUs (AMD EPYC).", "Of these, the runs added for the analysis of the shells (methods run: r²SCAN) used 2.4 vCPU-minutes.", "Of these, the runs added for the analysis of the Fermi level (methods run: r²SCAN) used 3.2 vCPU-minutes.", "A calculation may also rest on runs that weren't added for it."]}}